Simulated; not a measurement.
{"formula": "TiSn3O8", "space_group": "Immm", "property": "core-level binding energy in X-ray photoemission", "of": {"line": "O 1s"}, "method": {"name": "HSE06 without the valence electrons' spin–orbit coupling, with a core electron taken out of one atom in a supercell of 48 atoms, and the valence electrons relaxed (ΔSCF)", "program": "dft", "known_error": "In our tests without moments, this calculation in HSE06 missed 25 measured lines of B to Ti by 0.45 eV on average, mostly on the low side."}, "notes": ["The hole leaves the supercell charged. The DFT code adds 0.54 eV for its periodic images, with the electrons' permittivity of 4.3 to 5.1 that it gives in r²SCAN.", "Counted from the valence band's top, an energy tells as much of that top as of the atom's charge, and a spectrum that is counted from the Fermi level would lie higher.", "The sites of O are numbered as the structure lists them, and a value without a site is the mean over its atoms.", "The energies are the calculation's own, with no measured line to set their scale. In the supercell, the DFT code's search for a lower state of the electrons was off. Satellites, vibrations and surfaces are left out.", "The remaining notes are on the crystal's structure and ground state.", "The gap in r²SCAN is typically 20 to 30% too narrow, by our tests."], "values": {"binding_energy_from_the_valence_band_top_eV": 526.85, "binding_energy_from_the_valence_band_top_by_site_eV": {"O1": 526.84, "O2": 527.04, "O3": 526.75}, "counted_from": "the valence band's top"}, "structure": {"cell": {"a": 6.291, "b": 6.669, "c": 6.681}, "sites": [["Ti", "2a", 0, 0, 0], ["Sn", "2b", 0, 0.5, 0.5], ["Sn", "4f", 0.2492, 0.5, 0], ["O", "4g", 0, 0.2997, 0], ["O", "4h", 0, 0.1964, 0.5], ["O", "8m", 0.2392, 0, 0.1906]], "relaxed_in": "r²SCAN", "starting_structure": "an ordered model of a disordered alloy, made by putting other elements into a structure from the Materials Project or the Crystallography Open Database and relaxing it with the learned potential PET-OMat"}, "ground_state": {"method": "r²SCAN", "program": "dft", "energy_above_hull_meV_per_atom": 28, "magnetic_order": "none"}, "notes_on_the_results": {"notes": ["The same calculation in plain r²SCAN gives a mean of 528.33 eV. Part of that difference is the core's own, and alike in all of the element's crystals."]}, "run_times": {"this_property": ["HSE06 single point (12 atoms, 32 k-points): 11 s on 16 vCPUs (AMD EPYC).", "r²SCAN DFPT permittivity and Born charges with their ground state (12 atoms, 5×5×5 k-mesh, further k-points of its own for the field's response): 16 s on 16 vCPUs (AMD EPYC).", "pydefect, image-charge correction: 2 s on 4 vCPUs (AMD EPYC).", "HSE06 ΔSCF core-level binding energy from a ground state and a spin-polarised core-hole run, 3 runs (48 atoms, 2×2×2 k-mesh): 6.1 to 9.0 min each on 16 vCPUs (AMD EPYC), summing to 23 min.", "r²SCAN single point (12 atoms, 32 k-points): 6 s on 4 vCPUs (AMD EPYC).", "r²SCAN ΔSCF core-level binding energy from a ground state and a spin-polarised core-hole run, 3 runs (48 atoms, 2×2×2 k-mesh): 29 to 41 s each on 16 vCPUs (AMD EPYC), summing to 99 s.", "Together these used 6.6 vCPU-hours."]}}